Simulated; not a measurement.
{"formula": "Sr2Ag", "space_group": "I4/mcm", "property": "orbital make-up of the electronic states", "method": {"name": "r²SCAN, with Löwdin's projections of the states", "program": "our DFT code", "known_error": "In our tests on 61 crystals, our DFT code and VASP agreed within 0.05 eV on a centre and 1 point on a share nine times in ten, but another choice of orbitals often changes a share by 10 to 60% of itself, and typically moves a centre by 0.1 eV, or by 0.3 for an early metal's d and 0.7 for a metal's p."}, "notes": ["Our DFT code projects the states on free atoms' orbitals, made orthogonal by Löwdin's method, and our own script averages over energy, so counts and shares are approximate.", "A shell's centre is the mean energy of the middle 80% of its filled states, over all its element's atoms, and its marks are the means around their 10% and 90% points. Its count includes its share of the bonds, so a formally empty shell has one too.", "Energies are from the Fermi level, and states are counted down to −12 eV. A shell may have gaps between its marks, so its centre is a mean and needn't be a level. Weight in a distant band can pull a mark far out, and the centre too.", "Densities of states are of both spins, and are converged to about 5%, except beside narrow peaks and in dips. Those at the Fermi level are averaged over about 0.1 eV, so beside a steep edge they take in its tail.", "The rest of the states lies in shells that aren't named, such as most elements' outer s, or in no orbital, as between the atoms. Most metals' empty p shells aren't projected on, so their neighbours' counts and shares take in part of that weight.", "The empty d shell of Sr is projected on for the shares, and not for the counts.", "The d shell of Sr is wide enough to take in part of the neighbours' states, so its weight at the Fermi level can be too high."], "values": {"filled_shells": {"Ag 4d": {"electrons_per_atom": 9.9, "centre_eV": -4.89, "lower_mark_eV": -5.0, "upper_mark_eV": -4.7}}, "states_at_the_fermi_level_per_eV_per_atom": 0.81, "mean_states_per_eV_per_atom_in_ranges_from_the_fermi_level": {"−1.5 to 0 eV": 0.52, "−0.3 to 0 eV": 0.74, "0 to 0.3 eV": 0.81, "0 to 1.5 eV": 1.17}, "shares_at_the_fermi_level_percent": {"Sr 4d": 68, "Ag 4d": 1, "the rest": 31}, "states_at_the_fermi_level_per_eV_per_atom_of_its_element": {"Sr 4d": 0.83, "Ag 4d": 0.026}}, "structure": {"cell": {"a": 7.919, "c": 7.315}, "sites": [["Sr", "8h", 0.1815, 0.6815, 0], ["Ag", "4a", 0, 0, 0.25]], "relaxed_in": "r²SCAN", "starting_structure": "a calculated one from the Alexandria database"}, "ground_state": {"method": "r²SCAN", "program": "our DFT code", "energy_above_hull_meV_per_atom": 31, "magnetic_order": "none"}, "notes_on_the_results": {"notes": ["Within 1.5 eV of the Fermi level the density of states, per eV and atom and averaged over about 0.1 eV, is highest (1.77) at +0.80 eV. Within 1.5 eV of the Fermi level it is lowest (0.38) at −0.65 eV.", "The remaining notes are on the crystal's structure and ground state.", "Another structure of this formula, one from Alexandria in space group C2/m, lies 23 meV per atom below the crystal."]}, "run_times": {"this_property": ["Our DFT code, r²SCAN single point with density of states, 2 runs (6 atoms, 7×7×7 k-mesh, 12×12×12 k-mesh for the density of states): 13 s each on 16 vCPUs (AMD EPYC).", "Of these, the runs added for the analysis of the shells (methods run: r²SCAN) used 3.5 vCPU-minutes.", "Of these, the runs added for the analysis of the Fermi level (methods run: r²SCAN) used 3.5 vCPU-minutes.", "A calculation may also rest on runs that weren't added for it."]}}